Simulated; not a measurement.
{"subject": "Segregation of H to the coincidence interface of Rh(111) with Ta-terminated WC-type TaN(0001)", "series": ["Guests at the coincidence interface of Rh(111) with Ta-terminated WC-type TaN(0001), in which the guest changes", "H at the interfaces of Rh (fcc), in which the other material or the faces that meet changes"], "method": "Plane-wave PAW r²SCAN, at a cutoff of 510 eV, with no spin–orbit coupling, zero-point energy or entropy. The periodic cell has 187 sites and one guest for every 1.00 nm² of the interface, 10.7 Å from its images. Its size is fixed, and its second interface, whose atoms are held, is 13.3 Å away across the Rh. The learned potential PET-MAD proposed forms at the interface from 72 starts. r²SCAN relaxed 7 of those forms, mostly the likeliest to be lowest. The perfect crystal, in a cell of 108 sites, was searched likewise. The starts had the guest both on sites and in holes, and an atom that it replaces goes to the perfect crystal. A guest beside a vacancy wasn't tried, and a large one may lie lower there. Nor was it tried on the sites of the TaN or inside that, where it may lie lower. Relaxations ran to 0.015 eV/Å, looser than the program's default, on 4 k-points with a Gaussian smearing of 0.25 eV. Each energy is a single point on 25 k-points, at a smearing of 0.15 eV, with a search for lower electronic states, extrapolated to no smearing. In those the program solves a few k-points and interpolates to the rest, which isn't its default, and the search's trials take a coarser mesh. The other cells' meshes are about as dense. The other methods are such single points on r²SCAN's lowest structures, scaled to their own volume of Rh: PBEsol (480 eV, lengths × 0.9943) and RPBE (480 eV, lengths × 1.0142). Neighbours are an element's atoms up to 1.25 times as far as its nearest. A segregation energy is a form's energy less that of the guest's lowest form in the perfect crystal, so a negative one means that the interface binds it. Whether the guest would dissolve or precipitate isn't tested.", "known_errors": "In our tests on 6 cases at interfaces, twice the area moved the lowest segregation energy by 0.04 eV on average (8% of the mean size, and at most 0.11 eV), and the change in the work of separation by 0.07 eV on average (8% of the mean size, and at most 0.18 eV). Harder searches on other potentials found a form over 0.05 eV lower, in the bulk or at the interface, in none of 20 random cases, and on the faces in 4 of 20. None of those tests had a compound wire or SiO2. ", "lab_check": "Too few measurements could be compared to pass or fail our segregation energies at interfaces. Against the only one, a loosely measured enthalpy at Al's interface with Al₂O₃, r²SCAN bound the guest too weakly, by 57% of the measured size.", "clean_interface": {"method": "r²SCAN", "surface_cells_of_wire_and_partner": [16, 13], "angle_between_their_shortest_lattice_vectors_deg": 13.9, "wire_strain_percent": 0, "partner_principal_strains_percent": [1.5, 1.5], "wire_thickness_A": 13.3, "partner_thickness_A": 10.9, "wire_atoms_in_a_full_layer": 16, "wire_atoms_added_at_the_interface": 0, "wires_outer_layers": [{"atoms": 16, "spacing_from_the_partners_first_layer_A": 2.23}], "pairs_across_the_interface": {"Rh-N": {"shortest_A": 3.6}, "Rh-Ta": {"shortest_A": 2.46, "within_3.74_A": {"pairs_per_nm2": 54.0, "mean_A": 2.97}}}, "work_of_separation_J_m2": 5.8, "work_of_parting_one_layer_within_the_wire_J_m2": 3.48, "found_by": "learned potentials' searches over translations and the number of the wire's atoms, with the lowest forms relaxed in r²SCAN. The orientation and termination were chosen, and the interface was kept sharp."}, "in_the_perfect_crystal": [{"form": "interstitial", "r²SCAN": {"nearest_site_of_the_clean_cell_A": 1.9, "guest_to_neighbours_A": {"Rh": [1.94, 1.94, 1.94, 1.94, 1.94, 1.94]}, "guest_Voronoi_volume_A3": 7.3, "largest_move_of_the_host_A": 0.04, "guest_Bader_charge_e": -0.1}}, {"form": "interstitial", "r²SCAN": {"nearest_site_of_the_clean_cell_A": 1.64, "guest_to_neighbours_A": {"Rh": [1.74, 1.74, 1.74, 1.74]}, "guest_Voronoi_volume_A3": 8.3, "largest_move_of_the_host_A": 0.1, "guest_Bader_charge_e": -0.18, "above_the_lowest_eV": 0.24}}], "at_the_interface": [{"form": "interstitial, 0.6 Å from the plane, towards the TaN", "such_places_per_nm2": 1.0, "r²SCAN": {"nearest_site_of_the_clean_cell_A": 1.82, "guest_to_neighbours_A": {"Ta": [1.89, 1.89, 1.89], "Rh": [2.47, 2.48, 2.48], "N": [2.6, 2.6, 2.6]}, "guest_Voronoi_volume_A3": 9.8, "largest_move_of_the_host_A": 0.07, "guest_Bader_charge_e": -0.59, "segregation_energy_eV": -0.49}}, {"form": "interstitial, 0.5 Å from the plane, towards the TaN", "such_places_per_nm2": 3.0, "r²SCAN": {"nearest_site_of_the_clean_cell_A": 1.81, "guest_to_neighbours_A": {"Ta": [1.89, 1.9, 1.91], "Rh": [2.07, 2.32]}, "guest_Voronoi_volume_A3": 9.2, "largest_move_of_the_host_A": 0.09, "guest_Bader_charge_e": -0.57, "segregation_energy_eV": -0.28}}, {"form": "interstitial, 2.3 Å from the plane", "such_places_per_nm2": 3.0, "r²SCAN": {"nearest_site_of_the_clean_cell_A": 1.79, "guest_to_neighbours_A": {"Rh": [1.84, 1.9, 1.93, 1.98, 2.09, 2.11]}, "guest_Voronoi_volume_A3": 7.7, "largest_move_of_the_host_A": 0.05, "guest_Bader_charge_e": -0.11, "segregation_energy_eV": -0.16}}, {"form": "interstitial, 0.5 Å from the plane, towards the TaN", "such_places_per_nm2": 3.0, "r²SCAN": {"nearest_site_of_the_clean_cell_A": 1.71, "guest_to_neighbours_A": {"Rh": [1.89], "Ta": [1.89, 1.91, 1.94]}, "guest_Voronoi_volume_A3": 9.4, "largest_move_of_the_host_A": 0.18, "guest_Bader_charge_e": -0.58, "segregation_energy_eV": -0.15}}, {"form": "interstitial, 2.4 Å from the plane", "such_places_per_nm2": 3.0, "r²SCAN": {"nearest_site_of_the_clean_cell_A": 1.78, "guest_to_neighbours_A": {"Rh": [1.83, 1.87, 1.93, 2.02, 2.06, 2.12]}, "guest_Voronoi_volume_A3": 7.6, "largest_move_of_the_host_A": 0.06, "guest_Bader_charge_e": -0.12, "segregation_energy_eV": -0.14}}, {"form": "interstitial, 2.2 Å from the plane", "such_places_per_nm2": 3.0, "r²SCAN": {"nearest_site_of_the_clean_cell_A": 1.87, "guest_to_neighbours_A": {"Rh": [1.91, 1.95, 1.96, 1.96, 1.97, 2.02]}, "guest_Voronoi_volume_A3": 7.5, "largest_move_of_the_host_A": 0.04, "guest_Bader_charge_e": -0.11, "segregation_energy_eV": -0.12}}], "lowest_form": {"segregation_energy_eV": {"r²SCAN": -0.49, "PBEsol": -0.34, "RPBE": -0.41}, "agreement": "The methods agree on the sign. In r²SCAN, PBEsol and RPBE the interface binds the guest. They span 0.15 eV, or 31% of the largest."}, "cohesion": {"method": "The cell is parted between its two materials by 13 Å of vacuum, with a dipole correction, and relaxed. The change in the work of separation is the guest's energy on the faces less that in its lowest form at the interface (Rice and Wang's measure), so a positive one strengthens it and a negative one embrittles it. This is ideal brittle parting, with no plasticity, and it matters only as far as the guest gathers there. r²SCAN relaxed 5 of the potential's forms on the faces. The two materials stay joined at the cell's second interface.", "lab_check": "This sort missed its lab check, of the sign of a guest's effect on adhesion. With the guest in the lowest form that counted on either face, r²SCAN (in some cases r²SCAN+rVV10) had the right sign in 12 of 13 cases where it lowers a measured adhesion, and in 6 of 11 where it raises one (3 of 11 before we found values on oxides' faces unsound, and stopped counting them). With the guest kept on the wire's face those were 9 of 13 and 9 of 11. Most of the measurements are loose, and a bare face can be far more reactive than a real one.", "doubts": ["Some of these results are doubtful; see the notes after them."], "with_the_guest_on_the_face_of_the_wire": {"form": "added, 1.0 Å beyond the outermost plane of the face of Rh", "r²SCAN": {"guest_to_neighbours_A": {"Rh": [1.84, 1.84, 1.85]}, "largest_move_of_the_host_A": 0.04, "guest_Bader_charge_e": -0.2, "change_in_work_function_eV": 0.02, "segregation_energy_eV": -0.88}, "change_in_work_of_separation_eV_per_guest": {"r²SCAN": -0.38, "PBEsol": -0.48, "RPBE": -0.36}, "at_this_coverage": {"r²SCAN": {"J_m2": -0.06, "percent_of_the_clean_work": -1.0}}, "agreement": "The methods agree on the sign. In r²SCAN, PBEsol and RPBE it lowers the work of this parting, which isn't the easiest. They span 0.12 eV, or 25% of the largest."}, "with_the_guest_on_the_face_of_the_other_material": {"form": "added, 1.0 Å beyond the outermost plane of the face of TaN", "r²SCAN": {"guest_to_neighbours_A": {"Ta": [2.0, 2.0, 2.0]}, "largest_move_of_the_host_A": 0.02, "guest_Bader_charge_e": -0.69, "change_in_work_function_eV": -0.01, "segregation_energy_eV": -1.77}, "change_in_work_of_separation_eV_per_guest": {"r²SCAN": -1.27, "PBEsol": -1.25, "RPBE": -1.21}, "at_this_coverage": {"r²SCAN": {"J_m2": -0.2, "percent_of_the_clean_work": -3.5}}, "agreement": "The methods agree on the sign. In r²SCAN, PBEsol and RPBE it lowers the work of separation of the interface. They span 0.06 eV, or 5% of the largest."}, "notes_on_the_results": {"doubts": ["In r²SCAN, on the faces, the cell without the guest is magnetic, which may be an artefact.", "The clean Rh parts more easily within itself, so this isn't where the joint would break, and its own atoms may also gain by staying on the other face."]}}, "structure": {"about": "The lowest form at the interface, relaxed in r²SCAN, in Å, from the guest outwards. The interface is normal to z.", "cell": [[10.749, 0.0, 0.0], [-5.375, 9.309, 0.0], [-5.375, 3.103, 24.189]], "atoms": "H 0.00 0.00 0.00; Ta -1.78 0.44 0.47; Ta 0.51 -1.76 0.47; Ta 1.27 1.32 0.47; Rh -0.11 -1.54 -1.93; Rh 1.39 0.68 -1.93; Rh -1.28 0.86 -1.93; N 1.67 -0.46 1.94; N -0.44 1.68 1.94; N -1.24 -1.22 1.94; Ta 3.31 -0.89 0.48; Ta -0.88 3.31 0.48; Ta -2.43 -2.42 0.48; Rh 2.59 -1.65 -1.76; Rh -2.73 -1.41 -1.76; Rh 0.14 3.07 -1.77; Ta 1.23 1.20 3.36; Ta 0.42 -1.67 3.36; Ta -1.65 0.47 3.36; N 2.48 2.41 1.97; N 0.85 -3.35 1.97; N -3.33 0.94 1.97; Rh 1.18 -3.85 -1.68; Rh 2.75 2.95 -1.68; Rh -3.93 0.91 -1.68; Rh 1.33 -0.83 -4.08; Rh 0.05 1.57 -4.08; Rh -1.39 -0.73 -4.08; Rh -1.45 -3.90 -1.70; Rh 4.10 0.69 -1.70; Rh -2.66 3.21 -1.70; Ta -3.77 2.59 0.52; Ta 4.13 1.97 0.52; Ta -0.36 -4.56 0.52; Ta 2.08 4.12 0.48; Ta 2.53 -3.87 0.48; Ta -4.61 -0.25 0.48; Ta 3.31 -0.95 3.36; Ta -0.83 3.34 3.36; Ta -2.48 -2.39 3.36; N 3.72 -2.62 1.94; N 0.40 4.53 1.94; N -4.13 -1.92 1.94; N 4.55 0.26 1.97; N -2.05 -4.07 1.97; N -2.50 3.81 1.97; Rh -0.04 -3.12 -4.03; Rh 2.72 1.53 -4.03; Rh -2.68 1.59 -4.03; N -0.42 1.67 4.80; N 1.65 -0.47 4.80; N -1.23 -1.20 4.80; Ta 2.49 -3.82 3.37; Ta 2.06 4.06 3.37; Ta -4.55 -0.25 3.37; Ta -3.72 2.62 3.38; Rh 4.00 -0.82 -4.00; Rh -2.71 -3.06 -4.00; Rh -1.30 3.88 -4.00; Rh 2.69 -3.14 -4.02; Rh 1.38 3.90 -4.02; Rh -4.07 -0.76 -4.02; Rh 5.34 -1.57 -1.72; Rh 4.06 -3.90 -1.73; N 2.47 2.39 4.80; N 0.84 -3.33 4.80; N -3.30 0.94 4.80; Ta 5.37 -3.10 0.47; Rh 0.00 0.00 -6.25; Rh -5.38 3.10 -1.61; Ta 1.23 1.20 6.25; Ta 0.42 -1.67 6.25; Ta -1.66 0.47 6.25; N -5.38 3.10 2.00; N 3.72 -2.62 4.80; N 0.41 4.53 4.80; N -4.13 -1.91 4.80; N -2.48 3.82 4.80; Rh 2.68 0.00 -6.22; Rh -1.35 -2.32 -6.22; Rh -1.34 2.33 -6.22; Rh 1.34 -2.35 -6.23; Rh -2.71 0.02 -6.22; Rh 1.37 2.34 -6.22; Rh -5.37 1.55 -3.96; Rh -4.03 3.89 -3.96; Ta 5.37 -3.10 3.36; Ta 3.31 -0.95 6.24; Ta -0.84 3.34 6.24; Ta -2.47 -2.39 6.24; Rh 5.37 -3.10 -4.01; Ta -6.62 1.91 3.38; Ta -3.72 2.62 6.23; Ta 2.48 -3.81 6.24; Ta 2.06 4.06 6.24; Ta -4.55 -0.25 6.24; Rh 4.04 2.33 -6.18; Rh 4.02 -2.33 -6.19; Rh 0.00 -4.66 -6.18; Rh -4.04 2.33 -6.18; N -6.20 0.24 4.80; N -5.38 3.10 4.81; N 1.66 -0.45 7.67; N -0.44 1.66 7.67; N -1.22 -1.21 7.67; Rh 6.72 -3.84 -1.73; Rh 5.36 0.02 -6.19; Rh 2.68 -4.68 -6.19; Ta -5.78 4.77 3.38; N 2.47 2.41 7.64; N 0.85 -3.35 7.64; N -3.33 0.94 7.64; Rh -1.36 0.77 -8.41; Rh 1.34 0.79 -8.41; Rh 0.01 -1.56 -8.41; Rh -6.73 3.88 -3.96; Ta 5.37 -3.10 6.24; N -2.50 3.81 7.64; N 3.72 -2.61 7.66; N 0.40 4.53 7.66; N -4.13 -1.92 7.66; Rh 2.69 -1.53 -8.39; Rh -0.02 3.10 -8.39; Rh -2.68 -1.57 -8.39; Ta -6.62 1.91 6.23; Ta 1.22 1.28 9.14; Ta 0.50 -1.70 9.14; Ta -1.72 0.42 9.14; Rh 2.69 3.11 -8.39; Rh 1.35 -3.89 -8.40; Rh -4.04 0.78 -8.40; Rh 4.04 0.80 -8.40; Rh -2.71 3.10 -8.40; Rh -1.33 -3.89 -8.40; Rh 6.71 -2.32 -6.19; Rh 5.38 -4.66 -6.19; Ta 3.32 -0.88 9.13; Ta -0.90 3.31 9.13; Ta -2.42 -2.44 9.13; Ta -5.78 4.78 6.23; N -5.38 3.10 7.62; N -6.20 0.26 7.64; Rh 4.02 -3.88 -8.36; Rh 5.38 -1.54 -8.36; Ta -3.77 2.59 9.10; Ta -4.59 -0.24 9.13; N -7.44 5.25 4.80; Rh -5.38 3.10 -8.41; Rh -0.03 1.54 -10.60; Rh -1.31 -0.80 -10.60; Rh 1.35 -0.74 -10.60; Ta -2.87 5.45 9.13; Ta 5.37 -3.10 9.11; Rh 2.65 1.58 -10.60; Rh -2.69 1.51 -10.60; Rh 0.04 -3.09 -10.60; Rh 8.08 -4.65 -6.19; Rh 2.71 -3.05 -10.56; Rh 4.04 -0.72 -10.55; Rh 6.73 -3.89 -8.36; Ta -6.63 1.97 9.10; Rh 1.37 0.65 11.51; Rh -0.13 -1.51 11.51; Rh -1.24 0.87 11.51; Ta -5.73 4.75 9.10; Rh 2.62 -1.67 11.36; Rh 0.14 3.11 11.36; Rh -2.76 -1.44 11.36; N -7.43 5.24 7.64; Rh -3.90 0.90 11.30; Rh 1.34 -5.42 -10.61; Rh 5.39 1.55 -10.61; Rh -2.63 3.23 11.31; Rh 5.38 -3.10 -10.49; Rh 3.98 -5.45 -10.55; Rh 6.75 -0.82 -10.56; Rh -1.30 5.44 11.31; Rh -5.39 -1.60 11.31; Rh -5.38 3.10 11.24; Rh -6.64 0.66 11.31; Ta -8.66 4.10 9.13; Rh -4.20 5.49 11.30; Rh 6.66 -5.44 -10.56; Rh 8.11 -3.14 -10.55; Rh -8.03 2.92 11.30; Rh -6.86 5.42 11.31; Rh 9.40 -5.44 -10.61; Rh -9.44 5.47 11.31"}, "run_times": ["relaxations with the learned potential PET-MAD, which propose the guest's sites, 3 runs (108 to 187 atoms): 84 to 671 s each on 16 vCPUs (AMD EPYC).", "r²SCAN relaxation, 4 runs (108 to 109 atoms): 135 to 240 s each on 8 vCPUs (AMD EPYC).", "r²SCAN single point, with a search for lower electronic states, in the DFT code, 7 runs (108 to 188 atoms): 35 to 152 s each on one H200.", "r²SCAN single point, with a search for lower electronic states, in the DFT code (109 atoms): 37 s on one H100.", "PBEsol stresses of the perfect crystal, for its lattice, in the DFT code (1 atoms): 6 s on 16 vCPUs (AMD EPYC).", "PBEsol single point, with a search for lower electronic states, in the DFT code, 2 runs (108 to 109 atoms): 25 to 26 s each on one H100.", "RPBE stresses of the perfect crystal, for its lattice, in the DFT code (1 atoms): 5 s on 16 vCPUs (AMD EPYC).", "RPBE single point, with a search for lower electronic states, in the DFT code, 7 runs (108 to 188 atoms): 22 to 70 s each on one H200.", "r²SCAN relaxation, 8 runs (187 to 188 atoms): 17 to 95 s each on one H200.", "r²SCAN relaxation, 8 runs (187 to 188 atoms): 485 to 902 s each on 16 vCPUs (AMD EPYC, Intel Xeon).", "r²SCAN single point, with a search for lower electronic states, in the DFT code, 6 runs (188 atoms): 2,441 to 3,137 s each on 16 vCPUs (AMD EPYC, Intel Xeon).", "PBEsol single point, with a search for lower electronic states, in the DFT code, 5 runs (187 to 188 atoms): 43 to 51 s each on one H200."]}